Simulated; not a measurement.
{"formula": "Ca2Yb(BO3)2", "space_group": "C2/m", "property": "Bader charges", "method": {"name": "r²SCAN, with Bader's analysis of the density", "program": "our DFT code", "known_error": "In our tests on over 100 crystals, our DFT code's and VASP's mean charges of an element differed by 0.01 e in the median, and by about 0.3 e at most, in perchlorates, where our DFT code's match a calculation with all the electrons."}, "notes": ["A Bader charge is not an oxidation state: in a salt it's usually smaller, and in an alloy it also counts how the atoms share the space.", "Our own script averages the atoms' charges, and gives any maximum of the density on a bond between two like atoms of a non-metal or metalloid to those atoms.", "Electrons between the atoms, as in an electride, count as an atom's unless the density has a maximum there.", "The values leave out spin–orbit coupling.", "The remaining notes are on the crystal's structure and ground state.", "r²SCAN binds trivalent Yb too weakly, by about 0.6 eV for each Yb atom beyond its usual error, and divalent YbCl₂ by 0.4, in our tests against measurement."], "caution": "The crystal's structure or ground state is in some doubt; see the notes after the results.", "structure": {"cell": {"a": 8.943, "b": 5.189, "c": 6.276, "beta": 118.79}, "sites": [["Ca", "4i", 0.2024, 0, 0.6751], ["Yb", "2a", 0, 0, 0], ["B", "4i", 0.4606, 0, 0.2546], ["O", "4i", 0.2866, 0, 0.1286], ["O", "8j", 0.0534, 0.2717, 0.3183]], "relaxed_in": "r²SCAN", "starting_structure": "a calculated one from the Alexandria database"}, "values": {"mean_charges_e": {"Ca": 1.61, "Yb": 1.71, "B": 2.39, "O": -1.62}, "mean_basin_volumes_Å3": {"Ca": 12.2, "Yb": 13.6, "B": 1.6, "O": 14.4}}, "ground_state": {"method": "r²SCAN", "program": "our DFT code", "energy_above_hull_meV_per_atom": 90, "magnetic_order": "none"}, "notes_on_the_results": {"notes": ["The remaining notes are on the crystal's structure and ground state.", "r²SCAN puts ytterbium's filled 4f states too high, which often closes a gap. In that functional the crystal's electrons nearly fill whole bands, so the real one may well be a semiconductor.", "Spin–orbit coupling takes the ground state's density of states at the Fermi level from 0.18 to 0.00 per eV per atom."]}, "run_times": {"this_property": ["Our DFT code, r²SCAN single point with Bader charges (11 atoms, 720 k-points): 18 s on 16 vCPUs (Intel Xeon)."]}}